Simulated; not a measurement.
{"formula": "BaCa2O3", "space_group": "P-3m1", "property": "dielectric response", "method": {"name": "r²SCAN perturbation theory, at 0 K", "program": "dft", "known_error": "In our tests against measurements, in r²SCAN, electronic permittivities of main-group and closed-shell compounds were typically 4% too high (65 crystals), and static ones from 20 to 40 were 16% off (20, mostly measured at room temperature)."}, "notes": ["The indices and the reflectance, at normal incidence, hold well below the gap and above the vibrations, and the polarisability is by Clausius and Mossotti's relation.", "Tensors have x along a and y in the plane of a and b, and a Born tensor is that of the atom at its site's listed position, with a row for each direction of the field. An element's sites are numbered in the structure's order.", "The listed frequencies are harmonic, at Γ and transverse, with each degenerate set given once. Stability away from Γ wasn't calculated.", "The remaining notes are on the crystal's structure and ground state.", "The gap in r²SCAN is typically 20 to 30% too narrow, by our tests."], "values": {"static_permittivity": 22.8, "electronic_permittivity": 3.77, "ionic_permittivity": 19.0, "refractive_index": 1.94, "principal_refractive_indices": [1.942, 1.942, 1.942], "birefringence": 0.0, "reflectance_below_the_gap": 0.102, "electronic_polarisability_Å3_per_formula_unit": 11.0, "static_permittivity_tensor": [[23.4, 0, 0], [0, 23.4, 0], [0, 0, 21.5]], "electronic_permittivity_tensor": [[3.77, 0, 0], [0, 3.77, 0], [0, 0, 3.77]], "born_charges_e": [{"site": "Ba", "mean": 2.73, "tensor": [[2.7, 0, 0], [0, 2.7, 0], [0, 0, 2.8]]}, {"site": "Ca", "mean": 2.37, "tensor": [[2.34, 0, 0], [0, 2.34, 0], [0, 0, 2.42]]}, {"site": "O1", "mean": -2.38, "tensor": [[-2.35, 0, 0], [0, -2.35, 0], [0, 0, -2.45]]}, {"site": "O2", "mean": -2.54, "tensor": [[-2.52, 0, 0], [0, -2.52, 0], [0, 0, -2.6]]}], "infrared_active_frequencies_cm-1": [81, 180, 211, 245, 265, 463], "permittivity_that_each_adds": [2.5, 3.21, 10.1, 2.7, 0.44, 0.0], "other_optical_frequencies_cm-1": [140, 252, 282, 490], "highest_polar_longitudinal_frequency_cm-1": 515}, "structure": {"cell": {"a": 3.546, "c": 8.839}, "sites": [["Ba", "1a", 0, 0, 0], ["Ca", "2d", "1/3", "2/3", 0.3474], ["O", "1b", 0, 0, 0.5], ["O", "2d", "1/3", "2/3", 0.8047]], "relaxed_in": "r²SCAN", "starting_structure": "a calculated one from the Open Quantum Materials Database"}, "ground_state": {"method": "r²SCAN", "program": "dft", "energy_above_hull_meV_per_atom": 88, "magnetic_order": "none"}, "notes_on_the_results": {"notes": ["Of the 19.0 that the ions add to the mean permittivity, 10.1 comes from the vibration at 211 cm⁻¹ (kinetic energy 73% O and 27% Ca), 3.21 from that at 180 cm⁻¹ (53% O and 39% Ba) and 2.70 from that at 245 cm⁻¹ (57% Ca and 38% O). The lowest vibration that adds 0.1 or more is at 81 cm⁻¹ (48% Ba, 39% Ca and 14% O), and adds 2.50. The polar vibrations' mean frequency, weighted by what each adds and taken over inverse squares, is 158 cm⁻¹.", "The lowest optical vibration's kinetic energy is 48% Ba, 39% Ca and 14% O, and the highest one's 81% O and 19% Ca.", "The structure's symmetry forbids piezoelectricity."]}, "run_times": {"this_property": ["r²SCAN DFPT Γ-point phonons, permittivity and Born charges with their ground state (6 atoms, 144 k-points, further k-points of its own for the field's response): 22 s on 4 vCPUs (Intel Xeon 6975P-C)."]}}